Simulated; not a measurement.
{"formula": "In6PoO12", "space_group": "R-3", "property": "electric field gradients and quadrupole couplings", "method": {"name": "r²SCAN", "program": "dft", "known_error": "In our tests on 74 crystals, 83 quadrupole couplings of various elements lay typically 10% from the measured ones, and within 25% four times in five, though small ones can be far off."}, "notes": ["The gradients are for atoms at rest. Vzz is the tensor's principal value of largest size. A coupling is the size of eQVzz/h, for the isotope's tabulated quadrupole moment Q (Stone, IAEA, INDC(NDS)-0833, 2021). A site's number counts its element's sites in the structure's order.", "Spin–orbit coupling is left out, which can move the gradients at and beside In and Po. In our tests it moved some heavy elements' by next to nothing, and Bi's in Bi₂Se₃ by over half.", "We haven't compared a gradient at Po with measurement, so the known error doesn't cover it.", "The remaining notes are on the crystal's structure and ground state.", "Nearly all the compounds of Po from which the hull is built are copies of like elements' compounds, so a missing competing phase is likelier than usual.", "The gap of an oxide of Zn, Cd, In or tetravalent Sn in r²SCAN is often half the real one."], "structure": {"cell": {"a": 9.601, "c": 9.057}, "sites": [["In", "18f", 0.0317, 0.2476, 0.6418], ["Po", "3a", 0, 0, 0], ["O", "18f", 0.0205, 0.2177, 0.3941], ["O", "18f", 0.0218, 0.1905, 0.8804]], "relaxed_in": "r²SCAN", "starting_structure": "a guess, made by putting other elements into another crystal's structure, with its cell estimated from like compounds, by learned potentials and a fit to DFT's volumes"}, "values": {"sites": {"In": {"Vzz_1e21_V_per_m2": -11.8, "asymmetry": 0.49, "Vzz_axis": "towards a neighbouring O", "isotope": "115In", "quadrupole_coupling_size_MHz": 221, "highest_NQR_line_MHz": 36.0}, "Po": {"Vzz_1e21_V_per_m2": 4.78, "asymmetry": 0.0}, "O1": {"Vzz_1e21_V_per_m2": -2.6, "asymmetry": 0.74, "isotope": "17O", "quadrupole_coupling_size_MHz": 1.61, "highest_NQR_line_MHz": 0.445}, "O2": {"Vzz_1e21_V_per_m2": 11.0, "asymmetry": 0.53, "isotope": "17O", "quadrupole_coupling_size_MHz": 6.81, "highest_NQR_line_MHz": 1.94}}}, "ground_state": {"method": "r²SCAN", "program": "dft", "energy_above_hull_meV_per_atom": 30, "magnetic_order": "none"}, "notes_on_the_results": {"notes": ["By Löwdin's projections, In's p orbital along the axis of Vzz holds 0.40 electrons, and the two across it 0.38 each on average. These counts move charge from anions to cations, so they compare only between sites with like neighbours, and to about 0.03 electron. In our tests an imbalance of under 0.2 electron followed the gradient poorly."]}, "run_times": {"this_property": ["r²SCAN single point with electric field gradients (19 atoms, 160 k-points): 31 s on 4 vCPUs (Intel Xeon).", "r²SCAN single point (19 atoms, 160 k-points): 45 s on 4 vCPUs (Intel Xeon).", "Together these used 5.1 vCPU-minutes."]}}